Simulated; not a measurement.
{"formula": "Ba3Bi2", "space_group": "R-3c", "property": "effective masses", "method": {"name": "r²SCAN+rVV10 without spin–orbit coupling or phonons, as the bare bands' conductivity masses, averaged over each edge's carriers at 300 K", "program": "The DFT code and BoltzTraP2 26.3.1", "known_error": "Without spin–orbit coupling, masses in compounds of Tl, Pb, Bi, Po or At can be far off, and in our tests on two lead chalcogenides were about four times the measured ones or more."}, "notes": ["A carrier's mass is the harmonic mean over directions.", "The distance to the next band is the least at one k-point, among the states within 0.1 eV of the edge.", "Spin–orbit coupling on its heavy atoms can change the masses markedly.", "Coordinates of k are in the reciprocal axes of the conventional cell.", "The remaining notes are on the crystal's structure and ground state.", "The ground state's two gaps alone don't show whether spin–orbit coupling has inverted the bands.", "Without spin–orbit coupling, the gap in r²SCAN+rVV10 of a compound of Pb, Bi or Po can be far wider than the real one, as it is in PbTe and Bi₂Te₃.", "With spin–orbit coupling a gap in r²SCAN+rVV10 is usually too narrow, unless the bands are inverted, so it needn't be nearer the real one than the gap without."], "values": {"electron_mass_mₑ": 0.21, "electron_masses_by_direction_mₑ": {"in the ab plane": 0.25, "along c": 0.16}, "electron_density_of_states_mass_mₑ": 0.2, "effective_density_of_conduction_states_at_300_K_per_cm3": 2.3e+18, "conduction_bottom_at": "Γ", "distance_to_the_next_conduction_band_eV": 0.94, "hole_mass_mₑ": 1.5, "hole_masses_by_direction_mₑ": {"in the ab plane": 1.4, "along c": 1.6}, "hole_density_of_states_mass_mₑ": 5.4, "effective_density_of_valence_states_at_300_K_per_cm3": 3.2e+20, "valence_top_at": "zone-boundary point k = (0, 0.5, 1)", "distance_to_the_next_valence_band_eV": 0.0}, "structure": {"cell": {"a": 8.956, "c": 22.99}, "sites": [["Ba", "18e", 0.2909, 0, 0.25], ["Bi", "12c", 0, 0, 0.1431]], "relaxed_in": "r²SCAN+rVV10", "starting_structure": "a calculated one from the Alexandria database"}, "ground_state": {"method": "r²SCAN+rVV10", "program": "dft", "energy_above_hull_meV_per_atom": 108, "magnetic_order": "none"}, "notes_on_the_results": {"notes": ["The remaining notes are on the crystal's structure and ground state.", "The crystal lies 108 meV per atom above another structure of this formula, one built by analogy with a form of Ba₃P₂, in space group I-42d."]}, "run_times": {"this_property": ["r²SCAN+rVV10 single point with band energies, 2 runs (10 atoms, 50 k-points): 14 s (bands at 1 k-point) and 33 s (bands at 17 k-points) on 4 vCPUs (Intel Xeon).", "r²SCAN+rVV10 single point with band energies, 5 runs (10 atoms, 50 k-points): from 15 s (bands at 109 k-points) to 59 s (bands at 320 k-points) on 16 vCPUs (Intel Xeon), summing to 2.8 min.", "BoltzTraP2, band interpolation and Boltzmann transport (10 atoms, 8 bands, 479 irreducible k-points): 8 s on 4 vCPUs (AMD EPYC).", "Together these used 49 vCPU-minutes."]}}